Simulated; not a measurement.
{"formula": "Ba2BiV2O7(PO4)", "space_group": "P2_1/c", "property": "spin–orbit splittings at the band edges", "method": {"name": "r²SCAN with spin–orbit coupling", "program": "dft", "known_error": "In our tests on 11 semiconductors with no atom heavier than tellurium, r²SCAN's split-off energies were typically 5% under the measured ones (in Carrier and Wei, arXiv:cond-mat/0403409), while its gaps are usually too narrow, and its spin splittings have had only one test against measurement (Sakano et al., arXiv:1205.3005)."}, "notes": ["The bands, and so the gap, were made self-consistent with spin–orbit coupling, with no atom moved.", "The crystal has an inversion, which with time reversal keeps every level twofold, so no band's spins are split.", "Coordinates of k are in the reciprocal axes of the conventional cell.", "The remaining notes are on the crystal's structure and ground state.", "With spin–orbit coupling a gap in r²SCAN is usually too narrow, so it needn't be nearer the real one than the gap without."], "caution": "The crystal's structure or ground state is in some doubt; see the notes after the results.", "structure": {"cell": {"a": 12.272, "b": 7.726, "c": 10.928, "beta": 103.06}, "sites": [["Ba", "4e", 0.0538, 0.2473, 0.3891], ["Ba", "4e", 0.2784, 0.732, 0.9454], ["Bi", "4e", 0.4966, 0.5007, 0.72], ["V", "4e", 0.1843, 0.0175, 0.174], ["V", "4e", 0.1879, 0.02, 0.6708], ["P", "4e", 0.4053, 0.246, 0.4779], ["O", "4e", 0.1103, 0.5582, 0.7728], ["O", "4e", 0.1149, 0.5596, 0.0355], ["O", "4e", 0.1219, 0.5565, 0.533], ["O", "4e", 0.1274, 0.5554, 0.2812], ["O", "4e", 0.1694, 0.2488, 0.1674], ["O", "4e", 0.3013, 0.1362, 0.4502], ["O", "4e", 0.3158, 0.569, 0.7167], ["O", "4e", 0.3207, 0.5606, 0.1954], ["O", "4e", 0.3835, 0.0579, 0.9791], ["O", "4e", 0.4796, 0.2161, 0.378], ["O", "4e", 0.4846, 0.2037, 0.6103]], "relaxed_in": "r²SCAN", "starting_structure": "a calculated one from the Materials Project"}, "values": {"r²SCAN_gap_without_the_coupling_eV": 3.49, "r²SCAN_gap_with_the_coupling_eV": 3.32, "valence_top_at": "near k = (0, 0.17, 0)", "conduction_bottom_at": "near k = (0.5, 0.25, 0)", "valence_spin_splitting_meV": 0, "valence_spin_splitting_coefficient_α_eV_Å": 0, "conduction_spin_splitting_meV": 0, "conduction_spin_splitting_coefficient_α_eV_Å": 0}, "ground_state": {"method": "r²SCAN", "program": "dft", "energy_above_hull_meV_per_atom": 7, "magnetic_order": "none"}, "notes_on_the_results": {"notes": ["Without the coupling, neither edge is a threefold level that lies clear of the other bands, so no split-off energy is given.", "The remaining notes are on the crystal's structure and ground state.", "The ground state's band edges weren't searched for again with spin–orbit coupling, so its gap with that may be too wide.", "Without spin–orbit coupling, a wide gap in r²SCAN of an oxide of Bi is typically within about 10% of the measured edge of absorption."]}, "run_times": {"this_property": ["r²SCAN+SOC single point with band energies (68 atoms, 12 k-points, with a search for the band edges over many further k-points): 1.7 min on 16 vCPUs (AMD EPYC)."]}}